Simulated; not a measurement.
{"formula": "C2H5O6P", "space_group": "P2_1/c", "property": "Bader charges", "method": {"name": "r²SCAN+rVV10, with Bader's analysis of the density", "program": "our DFT code", "known_error": "In our tests on over 100 crystals, our DFT code's and VASP's mean charges of an element differed by 0.01 e in the median, and by about 0.3 e at most, in perchlorates, where our DFT code's match a calculation with all the electrons."}, "notes": ["Sites are numbered by element in the order of the structure's list, and are given only where an element's atoms differ by 0.05 e or more.", "A Bader charge is not an oxidation state: in a salt it's usually smaller, and in an alloy it also counts how the atoms share the space.", "Our own script averages the atoms' charges, and gives any maximum of the density on a bond between two like atoms of a non-metal or metalloid to those atoms.", "The remaining notes are on the crystal's structure and ground state.", "In a crystal of molecules, the gap in r²SCAN+rVV10 was typically 35 to 45% narrower than by G₀W₀ in our tests."], "structure": {"cell": {"a": 14.605, "b": 4.647, "c": 8.045, "beta": 104.58}, "sites": [["C", "4e", 0.1166, 0.1658, 0.1103], ["C", "4e", 0.2074, 0.1737, 0.6834], ["H", "4e", 0.0164, 0.6888, 0.4145], ["H", "4e", 0.2008, -0.0392, 0.6238], ["H", "4e", 0.218, 0.1427, 0.8215], ["H", "4e", 0.3487, 0.7085, 1.0079], ["H", "4e", 0.4889, 0.2103, 0.855], ["P", "4e", 0.3632, 0.0182, 0.2781], ["O", "4e", 0.0439, 0.2113, 0.6483], ["O", "4e", 0.1129, 0.5507, 0.5216], ["O", "4e", 0.2841, 0.1804, 0.1409], ["O", "4e", 0.3084, 0.6338, 0.8942], ["O", "4e", 0.4111, 0.6779, 0.6786], ["O", "4e", 0.4306, 0.2363, 0.3934]], "relaxed_in": "r²SCAN+rVV10", "starting_structure": "a measured one from the Crystallography Open Database"}, "values": {"mean_charges_e": {"C": 1.08, "H": 0.45, "P": 3.89, "O": -1.39}, "charges_of_unlike_sites_e": {"C1": 1.7, "C2": 0.47, "H1": 0.66, "H2": 0.13, "H3": 0.13, "H4": 0.68, "H5": 0.68, "O1": -1.22, "O2": -1.25, "O3": -1.39, "O4": -1.47, "O5": -1.52, "O6": -1.47}, "mean_basin_volumes_Å3": {"C": 6.5, "H": 2.9, "P": 2.8, "O": 16.5}}, "ground_state": {"method": "r²SCAN+rVV10", "program": "our DFT code", "energy_above_hull_meV_per_atom": 102, "magnetic_order": "none"}, "notes_on_the_results": {"notes": ["The basins leave out 2% of the cell, where the density is under 0.001 electrons per bohr³.", "The remaining notes are on the crystal's structure and ground state.", "Its volume ends 7% smaller than in the measured structure from which it began. The calculation leaves out thermal and zero-point expansion."]}, "run_times": {"this_property": ["Our DFT code, r²SCAN+rVV10 single point with Bader charges (56 atoms, 80 k-points): 17 s on 16 vCPUs (AMD EPYC)."]}}